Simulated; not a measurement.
{"formula": "PTeS3", "space_group": "P2_1/c", "property": "effective masses", "method": {"name": "r²SCAN+rVV10 without spin–orbit coupling or phonons, as the bare bands' conductivity masses, averaged over each edge's carriers at 300 K", "program": "The DFT code and BoltzTraP2 26.3.1", "known_error": "In our tests against HSE06 with spin–orbit coupling, r²SCAN's mean masses were 8% off for the electrons of 12 semiconductors and 13% off for the holes of nine, which were mostly too light."}, "notes": ["The layers lie in the bc plane.", "A carrier's mass is the harmonic mean over directions.", "The distance to the next band is the least at one k-point, among the states within 0.1 eV of the edge.", "Spin–orbit coupling on its heavy atoms can change the masses markedly.", "Coordinates of k are in the reciprocal axes of the conventional cell.", "The remaining notes are on the crystal's structure and ground state.", "Without spin–orbit coupling, a narrow gap in r²SCAN+rVV10 of a compound of Sb, Te, Hg or Tl can be too wide as well as too narrow."], "caution": "The crystal's structure or ground state is in some doubt; see the notes after the results.", "values": {"electron_mass_mₑ": 1.3, "electron_masses_by_direction_mₑ": {"at 22° from [101]": 0.6, "at 8° from [10−1]": 2.4, "along b": 4.5}, "electron_mass_within_layers_mₑ": 2.1, "electron_density_of_states_mass_mₑ": 2.5, "effective_density_of_conduction_states_at_300_K_per_cm3": 1e+20, "conduction_bottom_at": "near k = (0.08, 0, −0.06)", "distance_to_the_next_conduction_band_eV": 0.0, "hole_mass_mₑ": 1.9, "hole_masses_by_direction_mₑ": {"normal to the ab plane": 0.74, "along b": 6.9, "along a": 11}, "hole_mass_within_layers_mₑ": 1.7, "hole_density_of_states_mass_mₑ": 4.7, "effective_density_of_valence_states_at_300_K_per_cm3": 2.5e+20, "valence_top_at": "zone-boundary point k = (0.5, 0, 0)", "distance_to_the_next_valence_band_eV": 0.0}, "structure": {"cell": {"a": 6.258, "b": 9.948, "c": 10.019, "beta": 121.78}, "sites": [["P", "4e", 0.0583, 0.0852, 0.4537], ["Te", "4e", 0.2136, 0.1394, 0.178], ["S", "4e", 0.0749, 0.512, 0.2726], ["S", "4e", 0.1466, 0.7513, 0.053], ["S", "4e", 0.4213, 0.1214, 0.5919]], "relaxed_in": "r²SCAN+rVV10", "starting_structure": "a calculated one from the Alexandria database"}, "ground_state": {"method": "r²SCAN+rVV10", "program": "dft", "energy_above_hull_meV_per_atom": 65, "magnetic_order": "none"}, "notes_on_the_results": {"notes": ["The remaining notes are on the crystal's structure and ground state.", "The crystal's relaxation moved far from the starting structure."]}, "run_times": {"this_property": ["r²SCAN+rVV10 single point with band energies, 5 runs (20 atoms, 20 k-points): from 9 s (bands at 38 k-points) to 35 s (bands at 320 k-points) on 16 vCPUs (AMD EPYC), summing to 2.0 min.", "r²SCAN+rVV10 single point with band energies, 2 runs (20 atoms, 20 k-points): 13 s (bands at 2 k-points) and 14 s (bands at 5 k-points) on 4 vCPUs (AMD EPYC).", "BoltzTraP2, band interpolation and Boltzmann transport (20 atoms, 8 bands, 529 irreducible k-points): 24 s on 4 vCPUs (AMD EPYC).", "Together these used 36 vCPU-minutes."]}}